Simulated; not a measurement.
{"formula": "BN", "space_group": "P-6m2", "property": "lattice thermal conductivity", "of": {"temperature_K": 600}, "method": {"name": "the phonons' Boltzmann equation with three-phonon, four-phonon and isotope scattering, and wave-like tunnelling between branches, on forces from r²SCAN+rVV10", "program": "The DFT code, phono3py 4.13 and FourPhonon 1.3, with our own scripts for the force constants", "known_error": "In our test of r²SCAN+rVV10 near 300 K on 14 crystals of layers or chains, and none of molecules, it was typically a factor of 1.4 from the measured value, and mostly too high."}, "notes": ["The conductivity is a mean over directions, for the perfect lattice as it is at 0 K, whether or not that survives to this temperature.", "The force constants were fitted to the forces in 108 randomly displaced supercells, with Born charges found by perturbation theory with r²SCAN.", "Across weak bonds the value is the least sure: in three layered crystals, other random supercells moved it by 11 to 24%, and the ratio of the best direction to the worst by up to 37%.", "The strongest bonds set the cubic forces' share, which says little of a loosely held atom.", "The carriers' medians are weighted by the heat that each mode carries, and that of the free path needn't be the product of the other two. These medians follow whichever modes still carry the heat, so more scattering can raise them.", "The carriers' speed along a direction is only its part that way, and the figures that name no direction are of the mean.", "Branches are counted from the lowest at each wavevector.", "The phonons' mesh has 3,969 wavevectors, and a listed mode's share of the heat is that of all its equivalent wavevectors together. The modes nearest Γ also stand for the longer waves that the mesh misses, so their shares, and those of the lowest frequencies, depend on the mesh.", "The grains' walls are taken to scatter every phonon. The values by axis within one grain include tunnelling.", "An element's sites are numbered in the order in which the structure lists them.", "Wavevectors q are in the reciprocal axes of the conventional cell.", "The remaining notes are on the crystal's structure and ground state.", "The gap in r²SCAN+rVV10 is typically 20 to 30% too narrow, by our tests."], "structure": {"cell": {"a": 2.5, "c": 6.508}, "sites": [["B", "1a", 0, 0, 0], ["B", "1d", "1/3", "2/3", 0.5], ["N", "1b", 0, 0, 0.5], ["N", "1e", "2/3", "1/3", 0]], "relaxed_in": "r²SCAN+rVV10", "starting_structure": "a calculated one from the Alexandria database"}, "values": {"conductivity_W_per_m_K": 130, "conductivity_by_axis_W_per_m_K": {"a": 190, "b": 190, "c": 3.4}, "isotopically_pure_conductivity_W_per_m_K": 140, "conductivity_in_100_nm_grains_W_per_m_K": 90, "conductivity_by_axis_within_one_100_nm_grain_W_per_m_K": {"a": 130, "b": 130, "c": 2.7}, "frequency_below_which_heat_is_carried_in_100_nm_grains_cm-1": {"50%": 587, "90%": 868}, "percent_of_heat_by_the_lowest_three_branches_in_100_nm_grains": 29, "lattice_thermal_diffusivity_mm2_per_s": 38, "isochoric_heat_capacity_MJ_per_m3_K": 3.31, "heat_carriers": {"median_free_path_nm": 31, "median_speed_km_per_s": 11, "median_lifetime_ps": 2.6, "percent_of_heat_capacity_that_carries_half_the_heat": 8.2}, "heat_carriers_along_the_best_direction": {"median_speed_km_per_s": 9.8, "median_lifetime_ps": 2.6, "percent_of_heat_capacity_that_carries_half_the_heat": 5.0}, "heat_carriers_along_the_worst_direction": {"median_speed_km_per_s": 2.4, "median_lifetime_ps": 3.9, "percent_of_heat_capacity_that_carries_half_the_heat": 0.56}, "frequency_below_which_heat_is_carried_cm-1": {"50%": 499, "90%": 831}, "percent_of_heat_by_frequency_cm-1": {"0 to 100": 6, "100 to 200": 20, "200 to 300": 11, "300 to 400": 9, "400 to 500": 4, "500 to 600": 6, "600 to 700": 18, "700 to 800": 12, "800 to 900": 6, "900 to 1000": 3, "over 1000": 5}, "percent_of_heat_by_branch": {"1": 5, "2": 7, "3": 19, "4": 18, "5": 18, "6": 18, "7 to 12": 14}, "modes_that_carry_the_most_heat": [{"branch": 2, "at": "q = (1/21, 0, 0)", "equivalent_wavevectors": 6, "frequency_cm-1": 91, "speed_km_per_s": 12, "lifetime_ps": 35, "percent_of_heat": 1.5}, {"branch": 2, "at": "q = (1/21, 0, 1/9)", "equivalent_wavevectors": 12, "frequency_cm-1": 91, "speed_km_per_s": 12, "lifetime_ps": 22, "percent_of_heat": 1.5}, {"branch": 4, "at": "q = (1/21, 0, 4/9)", "equivalent_wavevectors": 12, "frequency_cm-1": 100, "speed_km_per_s": 11, "lifetime_ps": 34, "percent_of_heat": 1.4}, {"branch": 3, "at": "q = (1/21, 0, 1/3)", "equivalent_wavevectors": 12, "frequency_cm-1": 102, "speed_km_per_s": 11, "lifetime_ps": 28, "percent_of_heat": 1.1}, {"branch": 6, "at": "q = (1/21, 0, 1/9)", "equivalent_wavevectors": 12, "frequency_cm-1": 155, "speed_km_per_s": 18, "lifetime_ps": 9.5, "percent_of_heat": 1.1}, {"branch": 3, "at": "q = (1/21, 0, 2/9)", "equivalent_wavevectors": 12, "frequency_cm-1": 104, "speed_km_per_s": 11, "lifetime_ps": 26, "percent_of_heat": 1.0}, {"branch": 2, "at": "q = (1/21, 0, 2/9)", "equivalent_wavevectors": 12, "frequency_cm-1": 93, "speed_km_per_s": 12, "lifetime_ps": 19, "percent_of_heat": 1.0}, {"branch": 6, "at": "q = (1/21, 0, 2/9)", "equivalent_wavevectors": 12, "frequency_cm-1": 154, "speed_km_per_s": 19, "lifetime_ps": 7.8, "percent_of_heat": 0.9}], "heat_capacity_weighted_anharmonic_linewidth_percent_of_frequency": 0.85, "cubic_forces_at_classical_thermal_displacements_percent_of_harmonic": 13, "four_phonon_percent_of_heat_carrying_phonons_scattering": 15, "tunnelling_percent_of_conductivity": 0}, "ground_state": {"method": "r²SCAN+rVV10", "program": "dft", "energy_above_hull_meV_per_atom": 0, "magnetic_order": "none"}, "notes_on_the_results": {"notes": ["The conductivity would be 34% higher without four-phonon scattering, and 9% lower in the relaxation-time approximation. The rise without four-phonon scattering is more than those collisions' share suggests, partly since it rests on modes with little other scattering, which are sampled coarsely.", "Our own correction for the longest sound waves, which phono3py's mesh samples poorly, gives 2% of the conductivity.", "By the fitted force constants, the lowest optical mode at Γ is 55 cm⁻¹, moving the atoms mostly perpendicular to c, with 56% of its kinetic energy on N (28% on N2 and 28% on N1) and 44% on B (22% on B2 and 22% on B1); and the lowest mode of the waves that double the cell, at A, is 39 cm⁻¹, moving the atoms mostly perpendicular to c, with 56% of its kinetic energy on N (56% on N1) and 44% on B (44% on B2). Under 40 cm⁻¹ the fit can be off by tens of cm⁻¹, and can hide a weak instability. A mode can be low because its atoms are heavy, so these shares needn't show which atom is held most loosely.", "A separate calculation of its harmonic spectrum, by frozen waves, found no imaginary mode at its own wavevectors."]}, "run_times": {"this_property": ["Drawing of randomly displaced supercells: 1 s on 4 vCPUs (AMD EPYC).", "r²SCAN+rVV10 single point, 108 runs: from 5 s (16 atoms, 18 k-points) to 9 s (28 atoms, 20 k-points) on 4 vCPUs (AMD EPYC), summing to 12 min.", "r²SCAN+rVV10 single point, 4 runs (32 atoms, 24 k-points): 5 s each on 16 vCPUs (AMD EPYC), summing to 20 s.", "r²SCAN DFPT permittivity and Born charges with their ground state (4 atoms, 324 k-points, further k-points of its own for the field's response): 8 s on 4 vCPUs (AMD EPYC).", "phono3py and FourPhonon, phonon Boltzmann transport with three-phonon scattering and randomly sampled four-phonon processes, after a fit of force constants to given forces (4 atoms, 3,969 three-phonon q-points): 4.1 min on 16 vCPUs (AMD EPYC).", "Together these used 2.0 vCPU-hours."]}}